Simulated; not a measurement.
{"formula": "Fr3CeF7", "space_group": "Cm", "property": "Bader charges", "method": {"name": "r²SCAN+U (U = 1 eV on Ce), with Bader's analysis of the density", "program": "our DFT code", "known_error": "In our tests on over 100 crystals, our DFT code's and VASP's mean charges of an element differed by 0.01 e in the median, and by about 0.3 e at most, in perchlorates, where our DFT code's match a calculation with all the electrons."}, "notes": ["A Bader charge is not an oxidation state: in a salt it's usually smaller, and in an alloy it also counts how the atoms share the space.", "Our own script averages the atoms' charges, and gives any maximum of the density on a bond between two like atoms of a non-metal or metalloid to those atoms.", "The values leave out spin–orbit coupling.", "The remaining notes are on the crystal's structure and ground state.", "Nearly all the compounds of Fr from which the hull is built are copies of like elements' compounds, so a missing competing phase is likelier than usual.", "In our tests on UO₂, CeO₂ and CeF₃, the gap in r²SCAN+U was about 1 to 3 eV too narrow (against the measured gaps in Chen and Kaltsoyannis, J. Phys. Chem. C 126, 11426, 2022; Lukens et al., Chemical Science, 2023; and Itoh et al., Journal of Luminescence, 2009).", "With spin–orbit coupling a gap in r²SCAN+U is usually too narrow, so it needn't be nearer the real one than the gap without."], "values": {"mean_charges_e": {"Fr": 0.94, "Ce": 2.66, "F": -0.78}, "mean_basin_volumes_Å3": {"Fr": 41.7, "Ce": 15.4, "F": 17.3}}, "structure": {"cell": {"a": 9.552, "b": 9.146, "c": 7.775, "beta": 123.96}, "sites": [["Fr", "2a", 0, 0, 0], ["Fr", "4b", -0.0002, 0.2603, 0.4982], ["Ce", "2a", 0.4549, 0, 0.966], ["F", "2a", 0.1695, 0, 0.7676], ["F", "2a", 0.3714, 0, 0.1825], ["F", "2a", 0.619, 0, 0.8463], ["F", "4b", 0.1245, 0.3341, 0.198], ["F", "4b", 0.3757, 0.2046, 0.7765]], "relaxed_in": "r²SCAN+U (U = 1 eV on Ce)", "starting_structure": "a guess, made by putting other elements into another crystal's structure, with its cell estimated from like compounds, by learned potentials and a fit to DFT's volumes"}, "ground_state": {"method": "r²SCAN+U", "program": "our DFT code", "energy_above_hull_meV_per_atom": 0, "magnetic_order": "none"}, "notes_on_the_results": {"notes": ["The basins leave out 7% of the cell, where the density is under 0.001 electrons per bohr³."]}, "run_times": {"this_property": ["Our DFT code, r²SCAN+U single point with Bader charges (11 atoms, 128 k-points): 36 s on 4 vCPUs (AMD EPYC)."]}}